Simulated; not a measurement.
{"formula": "Ta2MnCo", "space_group": "Fm-3m", "property": "optical response and colour of a metal", "method": {"name": "r²SCAN", "program": "dft", "known_error": "In our tests on 21 metals, its reflectance near 633 nm missed the measured one by 4 percentage points in the median, but by 19 to 28 in copper, TiN and AuAl₂, and in an earlier test by 38 in VN."}, "notes": ["The spectrum is that of independent particles, without local fields or spin–orbit coupling. The free electrons' damping isn't calculated, but taken as 0.1 eV. The transitions between bands are smeared by 0.1 eV, and their lifetimes, which would smooth peaks and dips, are left out.", "A reflectance is a flat surface's at normal incidence, and the colour is that of its mirror reflection in daylight. They and ε are means over polarisations. The film is free-standing and has that mean ε, and the sunlight is AM1.5G. The sphere is far smaller than the wavelength, and a value for a range is a mean over photon energy.", "These are the figures of the magnetic order that is given, and can change much with that order. The plasma energy and colour can be far off if the moments are false.", "The lowest plasmon is taken as the first energy at which ε₁ rises through zero with an ε₂ under 2, or under 5 if that zero is sharp. The strongest peak of energy loss can lie far higher. Over 8 eV ε₁ often grazes zero, so the plasmon can be many eV wide, and another zero could have counted. Its energy hasn't been tested against measurement.", "The remaining notes are on the crystal's structure and ground state.", "r²SCAN puts the magnetic metals Cr, Fe and Co too low in energy beside many of their compounds, so one that has been made can seem unstable, most of all where that element is among its competing phases.", "r²SCAN can give a metal moments that are too large, or that the real one lacks, and can choose the wrong order."], "structure": {"cell": {"a": 6.116}, "sites": [["Ta", "8c", 0.25, 0.25, 0.25], ["Mn", "4a", 0, 0, 0], ["Co", "4b", 0.5, 0.5, 0.5]], "relaxed_in": "r²SCAN", "starting_structure": "a calculated one from the Alexandria database"}, "values": {"unscreened_plasma_energy_of_free_electrons_eV": 3.9, "lowest_plasmon_eV": 20.77, "interband_onset_eV": null, "reflectance_percent": {"450 nm": 55, "550 nm": 53, "633 nm": 50, "650 nm": 50}, "permittivity_at_633_nm": {"ε1": 15, "ε2": 21}, "interband_ε2": {"0.5 eV": 30, "0.75 eV": 46, "1 eV": 27, "1.25 eV": 22, "1.5 eV": 20, "2 eV": 21, "3 eV": 25, "5 eV": 13}, "colour_CIELAB": {"L*": 77, "a*": -1, "b*": -2, "C*": 2}, "sunlight_absorbed_by_an_opaque_piece_percent": 46, "daylight_through_a_10_nm_film_percent": 17, "absorption_of_a_small_sphere_in_water_um2_per_um3": {"400 to 700 nm": 7.7, "700 to 1350 nm": 4.5}, "mean_interband_ε2_from_800_to_2500_nm": 30}, "ground_state": {"method": "r²SCAN", "program": "dft", "energy_above_hull_meV_per_atom": 46, "magnetic_order": "ferromagnetic"}, "notes_on_the_results": {"notes": ["The mean ε₁ first rises through zero at 0.51 eV, but with an ε₂ of 42 that is too damped to count as a plasmon. The lowest zero that is sharp, or has little loss, is the plasmon at 20.77 eV.", "Up to 8 eV, the mean ε₂ of the transitions between bands has local peaks of 47 at 0.7 eV and 27 at 2.7 eV. It is already over 1 at 0.3 eV, the lowest energy that is looked at, so no onset is given. A clear window, in which it stays under 1 just above the plasmon, is looked for only where the plasmon lies under 5 eV.", "The absorption of a small sphere of it in water has no strong, clear peak between 0.5 and 5 eV, but rises to 41 μm² per μm³ by 5 eV. The sphere's plasmon needs ε₁ near −3.5 and a small ε₂."]}, "run_times": {"this_property": ["r²SCAN single point with independent-particle optics (4 atoms, 16×16×16 k-mesh, 70 bands, k·p interpolation between the k-points, spin-polarised): 76 s on 4 vCPUs (Intel Xeon)."]}}